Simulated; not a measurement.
{"series": "The residual resistivity of amorphous Ta–Si–N with about 25 at.% N", "what_changes": "the share of Si, in place of Ta", "about": "These values are gathered from the members' own records, and the series may have further members that aren't given here. A pair of members is compared in the methods that have both. The methods disagree on it if two put it in opposite orders, each by more than any stated margin, and it's otherwise too close to tell if one is within that margin. Signs are counted likewise. A percentage is null where the mean size is within the margin. Agreement between methods doesn't show that they're right.", "quantities": [{"quantity": "the residual resistivity, in µΩ·cm", "methods_and_checks": ["The Kubo–Greenwood formula on plane-wave DFT in VASP, with our own extrapolation from an added scattering rate η to none, in three glasses of about 140 atoms that a learned potential quenched, with their atoms at rest after relaxations by a learned potential and then PBEsol. The cells' scatter leaves a value unsure by several per cent or more, in all the methods alike, so close members' order is unsure. We haven't tested the size of the glass's cell, or the speed of its quench. This method missed its lab check on glasses. r²SCAN (or PBEsol, for one with moments) was off by a factor of 1.5 on average, where our limit for passing is 1.35, against the measured resistivities of 14 amorphous alloys of transition metals with Si, Al or N. It was too low for 12 of them, and sevenfold too low for the richest in Si. It also put two of Ti with Si in the wrong order, among three pairs that differ only in composition. All were of two elements, only one had N, and none had Cu, Ru, Rh, Ir, B, C, O or two transition metals."], "members": [{"member": "15.0 at.% Si", "note": "Its Si atoms have on average 0.0 N within 2.2 Å. So fast a quench keeps much of the melt's chemical order, and a real film may have more such bonds, and another resistivity.", "r²SCAN": 203.0, "PBEsol": 190.0, "LDA": 187.0}, {"member": "30.0 at.% Si", "note": "Its Si atoms have on average 0.2 N within 2.2 Å. So fast a quench keeps much of the melt's chemical order, and a real film may have more such bonds, and another resistivity.", "r²SCAN": 228.0, "PBEsol": 216.0, "LDA": 215.0}, {"member": "45.0 at.% Si", "note": "In our lab check, glasses with 65% of Si or more came out too low, by up to sevenfold. Its Si atoms have on average 0.6 N within 2.2 Å. So fast a quench keeps much of the melt's chemical order, and a real film may have more such bonds, and another resistivity.", "r²SCAN": 286.0, "PBEsol": 262.0, "LDA": 262.0}], "agreement": {"margin": 10.0, "all methods": {"on_each_member's_sign": {"agree": 3, "disagree": 0}, "on_each_pair's_order": {"agree": 3, "disagree": 0}}, "PBEsol against r²SCAN": {"on_each_member's_sign": {"agree": 3, "disagree": 0}, "on_each_pair's_order": {"agree": 3, "disagree": 0}, "mean_difference": -16.3, "mean_absolute_difference_as_percent_of_the_mean_size": 6.8, "mean_absolute_difference_in_changes_between_members_as_percent_of_their_mean_size": 14.5}, "LDA against r²SCAN": {"on_each_member's_sign": {"agree": 3, "disagree": 0}, "on_each_pair's_order": {"agree": 3, "disagree": 0}, "mean_difference": -17.7, "mean_absolute_difference_as_percent_of_the_mean_size": 7.4, "mean_absolute_difference_in_changes_between_members_as_percent_of_their_mean_size": 13.3}}}]}